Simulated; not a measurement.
{"formula": "B17H17S2", "space_group": "P-1", "property": "band gap", "method": {"name": "HSE06, without phonons or spin–orbit coupling, but for the values that name the coupling", "program": "dft", "known_error": ""}, "notes": ["Coordinates of k are in the reciprocal axes of the conventional cell."], "structure": {"cell": {"a": 6.849, "b": 9.621, "c": 11.479, "alpha": 100.58, "beta": 97.32, "gamma": 110.26}, "sites": [["B", "2i", 0.039, 0.1073, 0.2209], ["B", "2i", 0.0666, 0.7564, 0.8133], ["B", "2i", 0.0777, 0.2821, 0.3366], ["B", "2i", 0.1588, 0.6611, 0.6997], ["B", "2i", 0.1795, 0.0687, 0.7795], ["B", "2i", 0.2125, 0.2313, 0.728], ["B", "2i", 0.2193, 0.9509, 0.8665], ["B", "2i", 0.274, 0.0811, 0.6457], ["B", "2i", 0.2934, 0.2663, 0.8844], ["B", "2i", 0.3321, 0.6678, 0.2296], ["B", "2i", 0.3441, 0.8278, 0.8023], ["B", "2i", 0.3611, 0.8142, 0.6538], ["B", "2i", 0.3895, 0.0049, 0.7568], ["B", "2i", 0.4188, 0.6784, 0.082], ["B", "2i", 0.4381, 0.2738, 0.659], ["B", "2i", 0.4442, 0.8603, 0.3314], ["B", "2i", 0.4583, 0.3859, 0.8067], ["H", "2i", 0.0086, 0.6881, 0.8868], ["H", "2i", 0.0597, 0.2561, 0.6935], ["H", "2i", 0.077, 0.133, 0.3365], ["H", "2i", 0.1538, 0.5366, 0.6978], ["H", "2i", 0.19, 0.1063, 0.181], ["H", "2i", 0.1744, 0.0047, 0.5486], ["H", "2i", 0.1575, 0.5862, 0.2292], ["H", "2i", 0.2011, 0.312, 0.9533], ["H", "2i", 0.2528, 0.3756, 0.3722], ["H", "2i", 0.2608, 1.0003, 0.9731], ["H", "2i", 0.2973, 0.6001, -0.0086], ["H", "2i", 0.3473, 0.9034, 0.3978], ["H", "2i", 0.4155, 0.2208, 0.9493], ["H", "2i", 0.4468, 0.3262, 0.573], ["H", "2i", 0.4872, 0.8247, 0.8706], ["H", "2i", 0.4851, 0.517, 0.8195], ["H", "2i", 0.511, 0.8089, 0.615], ["S", "2i", 0.0995, 0.712, 0.5475], ["S", "2i", 0.325, 0.8411, 0.1583]], "relaxed_in": "r²SCAN+rVV10", "starting_structure": "a measured one from the Crystallography Open Database"}, "values": {"band_gap_eV": 3.9, "gap_type": "direct", "valence_top_at": "zone-boundary point k = (0, 0.5, 0)", "conduction_bottom_at": "zone-boundary point k = (0, 0.5, 0)", "least_direct_gap_eV": 3.9, "band_gap_with_spin_orbit_eV": 3.9}, "ground_state": {"method": "r²SCAN+rVV10", "program": "dft", "energy_above_hull_meV_per_atom": 43, "band_gap_eV": 3.25, "magnetic_order": "none"}, "notes_on_the_results": {"notes": ["Spin–orbit coupling doesn't change the gap in r²SCAN on this structure, and so is taken not to change HSE06's."]}, "run_times": {"this_property": ["HSE06 single point with band energies (72 atoms, 12 k-points, bands at 6 k-points): 54 s on 32 vCPUs (Intel Xeon).", "r²SCAN single point, 2 runs (72 atoms): 11 s (18 k-points) and 19 s (72 k-points) on 16 vCPUs.", "r²SCAN single point with band energies, 2 runs (72 atoms, 18 k-points): 11 s (bands at 38 k-points) and 19 s (bands at 94 k-points) on 16 vCPUs (AMD EPYC).", "r²SCAN+SOC single point with band energies (72 atoms, 18 k-points, with a search for the band edges over many further k-points): 18 s on 16 vCPUs (AMD EPYC).", "Together these used 50 vCPU-minutes.", "Of these, the runs added for a study of the band edges with spin–orbit coupling (methods run: r²SCAN, r²SCAN+SOC) used 21 vCPU-minutes.", "A calculation may also rest on runs that weren't added for it."]}}